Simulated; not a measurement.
{"formula": "HfMoMn", "space_group": "Imma", "property": "relaxed structure and formation energy", "method": {"name": "r²SCAN", "program": "dft", "known_error": "On magnetic metals in our tests, it missed measured formation enthalpies by 0.08 eV per atom and volumes by 2% on average. Its competing phases and elements may have used any of our builds. Put on one zero, their energies agreed within 0.13 meV per atom in nine of ten, but about one magnetic run in fifty ended in another state."}, "notes": ["A learned potential took the relaxation's first steps, and DFT finished it. No distortion of lower symmetry was looked for, except any that an order of spins or orbitals brings, so the crystal may be unstable against one.", "The values with spin–orbit coupling rest on a further run, with no atom moved and the spins started along c. All the others leave it out.", "The hull is built from a list of measured and predicted phases of these elements, in the same method. Most of those were relaxed by a learned potential and then loosely by DFT, which in a few left the potential's cell as it was.", "In our tests the cohesive energies of 22 transition metals missed by 0.4 eV per atom on average, and a compound carries its elements' errors in proportion.", "The states at the Fermi level are averaged over about 0.1 eV.", "The formation energy is relative to hcp Hf, bcc Mo and antiferromagnetic δ-Mn (lower in r²SCAN than its usual form).", "Our list of phases has no other structure of this formula, so none was compared.", "r²SCAN can give a metal moments that are too large, or that the real one lacks, and can choose the wrong order."], "values": {"formation_energy_eV_per_atom": -0.135, "energy_above_hull_meV_per_atom": 44, "cohesive_energy_eV_per_atom": 5.21, "band_gap_eV": 0.0, "states_at_fermi_level_per_eV_per_atom": 0.61, "unenhanced_sommerfeld_coefficient_mJ_per_K2_per_mol_of_atoms": 1.43, "density_g_per_cm3": 11.06, "volume_Å3_per_atom": 16.49, "magnetic_order": "antiferromagnetic", "kind_of_order_is_decided_in_this_method": true, "net_moment_μB_per_formula_unit": 0.0, "formation_energy_with_spin_orbit_eV_per_atom": -0.138, "band_gap_with_spin_orbit_eV": 0.0, "states_at_fermi_level_with_spin_orbit_per_eV_per_atom": 0.63, "dimensions_of_bonding": 3, "is_polar": false, "nearest_neighbours_Å": {"Mo–Mo": 2.55, "Mo–Mn": 2.6, "Hf–Mn": 3.02}, "neighbours": {"Hf": "6 Mn (4 at 3.02 and 2 at 3.06 Å), 6 Mo (2 at 3.05 and 4 at 3.06 Å) and 4 Hf (2 at 3.15 and 2 at 3.21 Å)", "Mo": "2 Mo at 2.55 Å, 4 Mn at 2.60 Å and 6 Hf (2 at 3.05 and 4 at 3.06 Å) [icosahedron]", "Mn": "4 Mo at 2.60 Å, 2 Mn at 2.63 Å and 6 Hf (4 at 3.02 and 2 at 3.06 Å) [icosahedron]"}, "lowest_mixture_of_other_formulas": [{"formula": "HfMn2", "space_group": "P6_3/mmc", "share_of_atoms": 0.5, "formation_energy_eV_per_atom": -0.192, "structure_is_from": "the Materials Project"}, {"formula": "HfMo2", "space_group": "Fd-3m", "share_of_atoms": 0.5, "formation_energy_eV_per_atom": -0.166, "structure_is_from": "the Materials Project"}], "energy_above_that_mixture_meV_per_atom": 44}, "structure": {"cell": {"a": 5.11, "b": 5.253, "c": 7.373}, "sites": [["Hf", "4e", 0, 0.25, 0.6255], ["Mo", "4c", 0.25, 0.25, 0.25], ["Mn", "4a", 0, 0, 0]], "relaxed_in": "r²SCAN", "before_relaxation": {"source": "a calculated one, made by putting other elements into a structure from the Materials Project or the Crystallography Open Database and relaxing it with the learned potential PET-OMat", "space_group": "Imma", "cell": {"a": 5.182, "b": 5.229, "c": 7.168}, "sites": [["Hf", "4e", 0, 0.25, 0.628], ["Mo", "4c", 0.25, 0.25, 0.25], ["Mn", "4a", 0, 0, 0]]}}, "run_times": {"relaxation_and_ground_state": ["The learned potential PET-OMat, first guess at the structure, which DFT may not use (6 atoms): 16 s on 4 vCPUs (AMD EPYC).", "r²SCAN single point, 12 runs: from 8 s (6 atoms, 5×5×5 k-mesh, spin-polarised) to 2.4 min (12 atoms, 192 k-points, spin-polarised, light settings) on 4 vCPUs, summing to 8.5 min.", "r²SCAN single point, 5 runs (spin-polarised, light settings): from 14 s (12 atoms, 192 k-points) to 30 s (24 atoms, 128 k-points) on 16 vCPUs, summing to 1.9 min.", "r²SCAN relaxation, 3 runs (spin-polarised): from 28 s (6 atoms, 432 k-points, 6 steps) to 73 s (12 atoms, 200 k-points, 6 steps) on 4 vCPUs (Intel Xeon), summing to 2.7 min.", "r²SCAN relaxation (12 atoms, 480 k-points, spin-polarised, 4 steps): 5 s on one H100 GPU.", "r²SCAN single point, 2 runs (6 atoms, spin-polarised, light settings): 28 s (8×8×8 k-mesh) and 43 s (384 k-points) on 4 vCPUs (Intel Xeon).", "r²SCAN single point with band energies (12 atoms, 480 k-points, bands at 215 k-points, spin-polarised): 61 s on 16 vCPUs (Intel Xeon).", "r²SCAN single point with density of states (12 atoms, 96 k-points, 768-point k-mesh for the density of states, spin-polarised): 26 s on 16 vCPUs (Intel Xeon).", "r²SCAN+SOC single point with density of states (12 atoms, 96 k-points, 768-point k-mesh for the density of states): 5.0 min on 16 vCPUs (AMD EPYC).", "Together these used 3.1 vCPU-hours and 5 s of an H100."]}}